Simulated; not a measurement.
{"formula": "MgCdTe2", "space_group": "I-42d", "property": "Pockels effect", "method": {"name": "r²SCAN perturbation theory for χ⁽²⁾, the Raman tensors and the Born charges, and r²SCAN+rVV10 finite displacements for the vibrations at Γ, in a clamped cell at 0 K and at low optical frequency", "program": "The DFT code, with our own scripts for combining those by Veithen, Gonze and Ghosez's formula", "known_error": "In our tests on ten bulk crystals with gaps over 1.5 eV in r²SCAN, a main entry was typically 16% from the measured one and 0.6 to 1.3 times it, but three or four times off against films of AlN and GaN, and other entries were rougher."}, "notes": ["r is in Voigt's notation, with x, y and z along a, b and c. Symmetry gives the entries that aren't listed, and all change sign in the inverted crystal.", "Each largest value is over all polarisations of the light and directions of the field. The field's sense, which isn't given, is the one that makes r positive, and its parts' signs follow that.", "A field E changes the refractive index n by −n³rE/2.", "The values leave out spin–orbit coupling.", "The remaining notes are on the crystal's structure and ground state.", "The gap in r²SCAN+rVV10 is typically 20 to 30% too narrow, by our tests.", "With spin–orbit coupling a gap in r²SCAN+rVV10 is usually too narrow, so it needn't be nearer the real one than the gap without."], "structure": {"cell": {"a": 6.471, "c": 12.977}, "sites": [["Mg", "4a", 0, 0, 0], ["Cd", "4b", 0, 0, 0.5], ["Te", "8d", 0.2441, 0.25, 0.125]], "relaxed_in": "r²SCAN+rVV10", "starting_structure": "a calculated one from the Materials Project"}, "values": {"largest_r_pm_per_V": 4.26, "largest_n3r_pm_per_V": 62.8, "largest_n3r_over_the_permittivity_along_the_field_pm_per_V": 7.27, "of_the_largest_r": {"light_polarised": "at θ = 57° from z and φ = 45° from x", "field": "at θ = 50° from z and φ = 45° from x", "electrons_part_pm_per_V": 3.62, "ions_part_pm_per_V": 0.64, "clamped_permittivity_along_the_field": 8.64, "vibrations_that_give_most": [{"frequency_cm-1": 55, "part_pm_per_V": 0.41, "kinetic_energy": "58% on Te, 31% on Cd and 11% on Mg"}, {"frequency_cm-1": 64, "part_pm_per_V": 0.19, "kinetic_energy": "73% on Te, 16% on Cd and 12% on Mg"}, {"frequency_cm-1": 134, "part_pm_per_V": 0.13, "kinetic_energy": "65% on Cd and 34% on Te"}]}, "r_pm_per_V": {"r63": -3.88, "r41": -3.58}, "electrons_parts_pm_per_V": {"r63": -3.15, "r41": -3.14}, "ions_parts_pm_per_V": {"r63": -0.73, "r41": -0.44}, "refractive_indices_for_light_polarised": {"across c": 2.45, "along c": 2.454}}, "ground_state": {"method": "r²SCAN+rVV10", "program": "dft", "energy_above_hull_meV_per_atom": 3, "magnetic_order": "none"}, "notes_on_the_results": {"notes": ["The electrons' response keeps r²SCAN's own gap, which is about 2.2 eV on its k-mesh, though a mesh can miss the band edges. The cell is clamped, as above its acoustic resonances, so the part that a piezoelectric strain adds is left out.", "The product n³r is largest for about the same light and field as r.", "The ratio of n³r to the clamped permittivity along the field is largest for about the same light and field as r."]}, "run_times": {"this_property": ["r²SCAN DFPT Raman tensors and χ⁽²⁾ with their ground state (8 atoms, 4×4×4 k-mesh, 6×6×6 k-mesh for the density and further k-points of its own for the field's response): 5.0 min on 16 vCPUs (AMD EPYC).", "r²SCAN+rVV10 finite-difference Γ-point phonons with their ground state (8 atoms, 75 k-points): 41 s on 16 vCPUs (AMD EPYC).", "r²SCAN DFPT permittivity and Born charges with their ground state (8 atoms, 75 k-points, further k-points of its own for the field's response): 31 s on 16 vCPUs (AMD EPYC).", "Together these used 99 vCPU-minutes."]}}